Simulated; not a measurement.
{"formula": "NiPS3", "space_group": "C2/m", "property": "relaxed structure and ground state", "method": {"name": "BLYP", "program": "dft", "in_general": "The crystal is relaxed with density functional theory in a plane-wave PAW code, using BLYP, a GGA functional, with spin. DFT starts from a learned potential's guess (PET-MAD or PET-OMat) where that lies near the starting structure, and from the starting structure too where the guess goes far. A few collinear magnetic orders are tried wherever a moment survives, and the relaxation keeps the starting symmetry unless such an order lowers it. All this is at 0 K, for perfectly ordered crystals, without zero-point energy, spin–orbit coupling, a Hubbard U or long-range dispersion forces."}, "caution": "Some of these results are doubtful; see the notes after them.", "structure": {"cell": {"a": 5.979, "b": 10.351, "c": 12.656, "beta": 100}, "sites": [["Ni", "4g", 0, 0.1665, 0], ["P", "4i", 0.4674, 0, 0.9115], ["S", "4i", 0.2068, 0, 0.1245], ["S", "8j", 0.2154, 0.3305, 0.1243]], "relaxed_in": "BLYP", "starting_structure": "a calculated one from the Materials Project", "before_relaxation": {"space_group": "C2/m", "cell": {"a": 5.82, "b": 10.084, "c": 6.896, "beta": 106.22}, "sites": [["Ni", "4g", 0, 0.1669, 0], ["P", "4i", 0.4448, 0, 0.8351], ["S", "4i", 0.2305, 0, 0.2293], ["S", "8j", 0.2492, 0.3271, 0.2292]]}}, "values": {"volume_Å3_per_atom": 38.57, "density_g_per_cm3": 1.6, "formation_energy_eV_per_atom": -0.215, "band_gap_eV": 0.87, "least_direct_gap_eV": 0.93, "magnetic_order": "antiferromagnetic", "net_spin_moment_μB_per_formula_unit": 0.0, "largest_atomic_spin_moment_μB": 1.21}, "notes_on_the_results": {"notes": ["Relaxed NiPS₃: space group C2/m, 10 atoms in the primitive cell, 38.57 Å³ per atom, 1.60 g/cm³", "Neighbours: Ni has 6 S at 2.51 Å [NiS₆ octahedron, angles 86 to 95°]. P has 3 S at 2.08 Å and 1 P at 2.21 Å. S1 has 1 P at 2.08 Å and 2 Ni at 2.51 Å. S2 has 1 P at 2.08 Å and 2 Ni at 2.51 Å. The shortest Ni–Ni distance is 3.45 Å.", "The strongest bonds, judged by their lengths, form layers.", "DFT ends in this structure from a learned potential's guess, which lay near the starting structure.", "Formation energy: −0.215 eV per atom, from ferromagnetic fcc Ni (space group Fm-3m), black P (space group Cmce; measured enthalpies usually start from red P or else from white P, which lies higher) and orthorhombic S₈ (space group Fddd).", "Magnetism: antiferromagnetic, with no net moment. Spins are opposed in 1/3 of the Ni–Ni pairs at 3.45 Å. The moments within atomic spheres, whose radii are about 0.4 of each atom's shortest bond and so grow with it, are Ni ±1.21, S2 ±0.08 μB.", "This is the lowest state found from 23 collinear starts. On one structure close to the final one, rougher runs with fewer k-points give the states these energies in meV per Ni, by the share of Ni–Ni pairs that are opposed: this order (1/3 at 3.45 Å and all at 12.61 Å), −92; 1/3 at 3.45 Å and none at 12.61 Å, −92; all at 3.45 Å and all at 12.61 Å, −85; none at 3.45 Å and all at 12.61 Å, 0.0; parallel, 0. With each relaxed and with the full k-points, this state lies 89 meV per Ni below parallel spins. The list leaves out further states, from +8.6 up.", "Band gap (BLYP): 0.87 eV, indirect. The least direct gap is 0.93 eV. That is in the zone of the magnetic cell, which is twice as large as the crystal's primitive cell and folds its bands."], "on_the_method": {"caveats": ["Its layers, chains or molecules are all but unbound in this functional, so its volume probably depends on where the relaxation stopped."]}}, "run_times": {"this_calculation": ["BLYP single point, 21 runs: from 4 s (10 atoms, 40 k-points, cell with vacuum, light settings) to 16 s (10 atoms, 108 k-points, spin-polarised, cell with vacuum, light settings) on 4 vCPUs (AMD EPYC), summing to 3.8 min.", "BLYP single point, 10 runs (20 atoms, spin-polarised, light settings): from 6 s (24 k-points) to 14 s (48 k-points) on 16 vCPUs, summing to 80 s.", "BLYP relaxation, 10 runs (spin-polarised): from 5 s (10 atoms, 54 k-points, cell with vacuum, 2 steps) to 80 s (10 atoms, 100 k-points, 29 steps) on 16 vCPUs, summing to 4.6 min.", "BLYP single point with band energies, 3 runs (20 atoms, 60 k-points, spin-polarised): from 18 s (bands at 15 k-points) to 41 s (bands at 80 k-points) on 16 vCPUs (Intel Xeon), summing to 94 s.", "Together these used 2.2 vCPU-hours."]}}